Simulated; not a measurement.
{"material": "amorphous SiO₂/largely crystalline HfO₂ with an oxide layer of 75% Ag and 25% Be", "family": "dipole layers between amorphous silica and largely crystalline hafnia", "design": {"dopant": "Be", "codopant": "Ag", "share": 75}, "added_cations_1e14_per_cm2": {"Ag": 5.44, "Be": 1.81}, "method": "Learned potentials made this structure. NEP89 quenched the two films, and PET-MAD relaxed them, and then, with every mass set to 25 u, melted the middle of the stack at 5000 K, held it at 3200 K for 4.5 ps, cooled it to 1400 K in 9 ps and then to 100 K, and relaxed it. r²SCAN at 500 eV (PAW, Γ point, dipole correction) then relaxed it for up to 12 steps, towards 0.12 eV/Å. Atoms tagged 0 stayed where the potentials put them, and those tagged 2 moved as one body. The undoped stacks' and crystalline oxides' values were calculated beforehand in the DFT code, with the same PAW files. A threshold shift is the vacuum step of a blank, which is the same stack with a layer of HfO₂, less this stack's.", "check_against_measurements": "This method missed its check: for six elements, differences between mean shifts were 0.32 V off, where 0.25 was allowed and predicting no change gives 0.44. That supports a large change's direction, and not its size. The other quantities are unchecked. No measured shift was compared for Ag. No measured shift was compared for Be.", "limits": "There is no silicon channel, gate metal or fixed charge, and the layer was put at the interface by hand. The potentials have no explicit long-range electrostatics. PET-MAD's energies favour large dipoles more than r²SCAN's do, so it probably exaggerates differences between layers. The slab's free faces can set its gap. The melt's height is fixed by an assumed volume for each oxide, which the added thickness mostly repeats.", "note": "This is one small glass. Its step scatters from glass to glass by 0.6 to 1.2 V, depending on the layer, so only the mean of many is a prediction. A state's shares are as the DFT code divides it among the atoms, and another division would give other shares.", "zero_of_the_shifts": "The blank only adds HfO₂ to HfO₂, which should shift nothing, yet its vacuum step lies 0.26 ± 0.05 V from that of the stack with no layer, for an unknown cause. So the zero of these shifts is unsure by about that much, and those from the blank were mostly more negative than the measured ones.", "threshold_shift_of_all_cells_V": {"mean": -0.872, "standard_error": 0.078, "cells": 122, "mean_from_the_stack_with_no_layer": -0.612}, "r2SCAN": {"vacuum_step_hafnia_less_silica_eV": -0.907, "slab_gap_eV": 2.354, "highest_filled_state_shares": {"O": 0.43, "Si": 0.01, "Hf": 0.02, "Ag": 0.54, "Be": 0.01}, "lowest_empty_state_shares": {"O": 0.4, "Si": 0.02, "Hf": 0.07, "Ag": 0.5, "Be": 0.02}, "threshold_shift_V": 0.134, "largest_force_left_eV_per_angstrom": 0.103, "dopants": {"Ag": {"effective_coordination_number": 2.33, "oxygen_bond_angstrom": 2.228, "share_of_its_oxygens_on_Si": 0.2, "share_of_its_oxygens_on_Hf": 0.8}, "Be": {"effective_coordination_number": 2.93, "oxygen_bond_angstrom": 1.546, "share_of_its_oxygens_on_Si": 0.33, "share_of_its_oxygens_on_Hf": 0.67}}, "Si_O_Si_bridges": 46, "oxygens_on_one_Si": 4, "O_O_bonds": 0}, "structure_from_the_learned_potentials": {"cell_angstrom": [10.5, 10.5, 28.0], "elements": "O O O O O O Si O O O O Si O Si O O O O O O Si Si O O O Si O O Si Si O O Si O O O Si Si O O O Si O Si O Si O O O O O Si Si Si O O Si Si O Si O Si O Si O O O Si O O O Si O O O Hf O O O Hf Hf Hf O O O Hf Hf O O O O O O O O O O O Hf O O Hf O Hf O Hf O O Hf Hf O O Hf O O Hf Hf Hf O O O O O Hf Hf Hf O O O O O O Hf O O O Hf Hf O O Hf Hf O O O Ag O Ag Ag O O Ag Ag Be O Be Ag", "tags": "1000110101101101010001000110101111010011010010111001100011011011001000101211222212112122121222211111122121122121211221122221211112122112111222121111111111111", "positions_angstrom": [[9.092, 6.86, 17.337], [0.661, 9.747, 8.028], [6.392, 0.08, 5.764], [7.056, 6.276, 7.653], [9.299, 1.033, 11.702], [6.576, 4.39, 9.484], [3.548, 4.322, 8.275], [1.185, 0.26, 13.04], [1.014, 5.761, 5.406], [2.405, 8.47, 9.764], [6.684, 7.596, 13.367], [2.032, 4.522, 5.704], [3.922, 6.901, 11.433], [6.503, 9.278, 9.834], [0.21, 8.219, 5.91], [8.658, 2.03, 9.316], [8.786, 9.761, 6.753], [3.613, 5.403, 9.439], [6.623, 9.384, 8.178], [3.448, 2.837, 8.923], [7.683, 5.137, 8.584], [3.624, 8.405, 10.851], [4.848, 4.446, 7.306], [6.923, 8.059, 5.828], [3.56, 4.6, 5.053], [10.377, 5.879, 9.333], [4.929, 4.352, 11.518], [0.083, 6.417, 7.817], [1.73, 9.857, 9.242], [8.781, 2.547, 7.778], [7.209, 8.035, 10.661], [2.373, 4.676, 11.663], [2.531, 9.855, 13.451], [3.179, 9.334, 12.081], [0.452, 0.403, 5.65], [0.925, 2.498, 11.619], [10.4, 6.648, 6.207], [6.131, 1.59, 6.331], [0.556, 4.418, 9.719], [9.038, 7.236, 12.402], [1.228, 3.154, 5.256], [0.92, 4.068, 11.286], [7.602, 1.926, 6.89], [0.953, 1.858, 6.217], [0.378, 6.839, 10.545], [5.069, 4.354, 5.699], [8.776, 5.778, 9.581], [4.942, 9.064, 10.187], [7.206, 2.756, 11.407], [2.431, 1.623, 6.826], [10.278, 2.245, 7.271], [0.453, 0.946, 11.719], [8.05, 1.481, 10.717], [3.51, 1.493, 8.018], [5.62, 2.829, 5.379], [5.017, 1.381, 7.484], [7.465, 7.136, 12.031], [6.495, 4.221, 11.094], [8.871, 6.285, 5.72], [3.707, 5.336, 11.051], [0.931, 0.117, 10.428], [7.275, 6.494, 6.062], [7.198, 5.501, 11.809], [10.474, 6.565, 12.122], [2.263, 4.556, 7.316], [8.531, 4.134, 7.646], [7.085, 0.198, 10.447], [10.399, 9.663, 6.583], [6.222, 5.468, 5.307], [3.064, 0.186, 8.827], [1.047, 7.101, 13.118], [7.186, 9.444, 6.643], [3.729, 0.112, 14.291], [4.016, 10.359, 22.935], [3.648, 9.343, 18.83], [9.299, 8.324, 18.706], [9.253, 2.713, 20.934], [7.513, 7.919, 22.89], [7.518, 10.362, 22.938], [5.764, 3.96, 22.518], [5.795, 2.866, 18.793], [7.515, 1.302, 21.413], [9.031, 1.518, 17.24], [7.44, 1.46, 19.282], [4.014, 2.666, 22.885], [2.239, 0.465, 18.611], [4.019, 6.547, 21.412], [9.266, 0.183, 21.124], [6.629, 3.045, 14.611], [4.013, 5.11, 22.943], [4.252, 4.184, 18.773], [2.259, 2.706, 20.932], [0.519, 5.106, 22.947], [9.261, 7.96, 20.932], [5.768, 0.184, 21.12], [5.961, 6.851, 17.332], [6.062, 4.306, 17.021], [8.8, 9.38, 16.881], [2.313, 3.553, 18.988], [3.37, 7.598, 16.89], [0.846, 9.242, 18.663], [5.768, 9.212, 22.51], [5.761, 2.71, 20.93], [4.262, 5.64, 17.208], [7.514, 5.111, 22.947], [9.29, 2.815, 18.719], [2.344, 10.439, 16.695], [0.509, 2.664, 22.888], [9.263, 3.961, 22.522], [5.639, 8.28, 18.772], [5.767, 5.431, 21.128], [3.923, 1.577, 19.318], [7.516, 6.55, 21.418], [0.873, 6.52, 15.775], [7.529, 3.984, 19.116], [2.269, 9.208, 22.51], [0.519, 6.544, 21.415], [7.432, 0.284, 17.562], [9.14, 4.323, 17.125], [2.275, 7.956, 20.925], [7.508, 2.668, 22.89], [4.023, 7.917, 22.883], [9.267, 5.434, 21.135], [2.317, 7.717, 18.748], [4.015, 1.298, 21.41], [0.235, 5.618, 17.372], [0.411, 6.826, 19.163], [0.575, 1.469, 19.344], [4.133, 6.832, 19.313], [0.524, 7.915, 22.882], [5.641, 9.596, 17.019], [2.267, 5.428, 21.125], [9.266, 9.213, 22.515], [2.302, 8.681, 14.579], [7.532, 6.822, 19.348], [0.517, 10.355, 22.941], [7.559, 5.527, 17.801], [3.797, 9.371, 16.091], [7.432, 9.322, 19.016], [2.264, 0.18, 21.121], [0.514, 1.296, 21.415], [2.265, 3.96, 22.518], [3.933, 5.093, 15.371], [5.768, 7.959, 20.925], [6.106, 1.833, 17.045], [5.161, 1.663, 14.171], [0.376, 4.093, 18.93], [7.864, 8.282, 15.163], [8.351, 3.887, 13.643], [2.278, 5.476, 17.953], [10.318, 4.875, 12.222], [5.321, 6.196, 14.257], [3.26, 3.07, 15.741], [6.331, 3.072, 16.072], [2.198, 2.333, 17.49], [1.393, 7.317, 14.585], [0.153, 0.183, 16.347]]}, "structure_after_r2SCAN": {"cell_angstrom": [10.5, 10.5, 28.0], "elements": "O O O O O O Si O O O O Si O Si O O O O O O Si Si O O O Si O O Si Si O O Si O O O Si Si O O O Si O Si O Si O O O O O Si Si Si O O Si Si O Si O Si O Si O O O Si O O O Si O O O Hf O O O Hf Hf Hf O O O Hf Hf O O O O O O O O O O O Hf O O Hf O Hf O Hf O O Hf Hf O O Hf O O Hf Hf Hf O O O O O Hf Hf Hf O O O O O O Hf O O O Hf Hf O O Hf Hf O O O Ag O Ag Ag O O Ag Ag Be O Be Ag", "tags": "1000110101101101010001000110101111010011010010111001100011011011001000101211222212112122121222211111122121122121211221122221211112122112111222121111111111111", "positions_angstrom": [[8.368, 7.88, 17.103], [0.661, 9.747, 8.028], [6.392, 0.08, 5.764], [7.056, 6.276, 7.653], [9.18, 1.083, 11.648], [6.574, 4.444, 9.512], [3.548, 4.322, 8.275], [1.038, 0.457, 12.837], [1.014, 5.761, 5.406], [2.324, 8.556, 9.832], [6.588, 7.82, 13.239], [2.032, 4.522, 5.704], [3.864, 6.988, 11.418], [6.473, 9.328, 9.818], [0.21, 8.219, 5.91], [8.606, 2.074, 9.314], [8.786, 9.761, 6.753], [3.603, 5.433, 9.418], [6.623, 9.384, 8.178], [3.448, 2.837, 8.923], [7.683, 5.137, 8.584], [3.59, 8.504, 10.856], [4.848, 4.446, 7.306], [6.923, 8.059, 5.828], [3.56, 4.6, 5.053], [10.342, 5.992, 9.344], [4.933, 4.46, 11.502], [0.083, 6.417, 7.817], [1.694, 9.93, 9.246], [8.781, 2.547, 7.778], [7.244, 8.11, 10.598], [2.418, 4.706, 11.679], [2.42, 10.2, 13.252], [3.23, 9.54, 12.036], [0.452, 0.403, 5.65], [0.738, 2.691, 11.553], [10.4, 6.648, 6.207], [6.131, 1.59, 6.331], [0.607, 4.598, 9.728], [9.01, 7.392, 12.434], [1.228, 3.154, 5.256], [0.908, 4.258, 11.299], [7.602, 1.926, 6.89], [0.953, 1.858, 6.217], [0.254, 7.074, 10.465], [5.069, 4.354, 5.699], [8.756, 5.796, 9.581], [4.917, 9.066, 10.138], [7.148, 2.831, 11.428], [2.431, 1.623, 6.826], [10.278, 2.245, 7.271], [0.31, 1.137, 11.564], [7.934, 1.563, 10.701], [3.51, 1.493, 8.018], [5.62, 2.829, 5.379], [5.017, 1.381, 7.484], [7.457, 7.262, 12.004], [6.507, 4.323, 11.134], [8.871, 6.285, 5.72], [3.707, 5.415, 11.032], [0.858, 0.346, 10.279], [7.275, 6.494, 6.062], [7.202, 5.616, 11.841], [10.474, 6.817, 12.068], [2.263, 4.556, 7.316], [8.531, 4.134, 7.646], [6.964, 0.288, 10.414], [10.399, 9.663, 6.583], [6.222, 5.468, 5.307], [3.064, 0.186, 8.827], [1.106, 7.473, 12.928], [7.186, 9.444, 6.643], [3.451, 0.665, 14.079], [3.265, 11.45, 22.637], [2.781, 10.486, 18.304], [8.674, 9.438, 18.384], [8.502, 3.803, 20.636], [6.762, 9.01, 22.592], [6.768, 11.452, 22.64], [5.013, 5.051, 22.22], [5.01, 3.884, 18.497], [6.764, 2.392, 21.115], [8.237, 2.587, 16.878], [6.707, 2.511, 18.979], [3.263, 3.757, 22.587], [1.429, 1.572, 18.153], [3.268, 7.637, 21.114], [8.515, 1.273, 20.826], [5.686, 4.086, 14.34], [3.262, 6.2, 22.645], [3.51, 5.248, 18.535], [1.508, 3.797, 20.634], [-0.232, 6.197, 22.649], [8.51, 9.051, 20.634], [5.017, 1.274, 20.822], [5.229, 7.804, 16.986], [5.268, 5.26, 16.747], [8.112, 10.42, 16.584], [1.561, 4.62, 18.702], [2.631, 8.545, 16.728], [0.074, 10.332, 18.285], [5.017, 10.302, 22.212], [5.01, 3.8, 20.632], [3.483, 6.642, 16.924], [6.763, 6.202, 22.649], [8.543, 3.82, 18.412], [1.6, 11.556, 16.216], [-0.242, 3.755, 22.59], [8.512, 5.052, 22.224], [5.098, 9.181, 18.499], [5.016, 6.521, 20.83], [3.13, 2.668, 18.993], [6.765, 7.64, 21.12], [0.234, 7.345, 15.474], [6.809, 5.023, 18.777], [1.518, 10.299, 22.212], [-0.232, 7.634, 21.117], [6.699, 1.278, 17.285], [8.4, 5.345, 16.69], [1.524, 9.046, 20.628], [6.757, 3.758, 22.592], [3.272, 9.008, 22.585], [8.516, 6.525, 20.837], [1.59, 8.783, 18.489], [3.264, 2.388, 21.112], [-0.498, 6.635, 17.094], [-0.313, 7.914, 18.879], [-0.213, 2.544, 19.024], [3.418, 7.95, 19.052], [-0.227, 9.005, 22.584], [5.011, 10.522, 16.854], [1.516, 6.519, 20.827], [8.516, 10.303, 22.217], [2.096, 9.188, 14.469], [6.667, 7.834, 19.028], [-0.234, 11.446, 22.643], [6.801, 6.528, 17.467], [3.116, 10.336, 16.019], [6.82, 10.366, 18.77], [1.513, 1.271, 20.823], [-0.236, 2.387, 21.117], [1.514, 5.05, 22.22], [3.093, 6.133, 15.101], [5.017, 9.049, 20.628], [5.29, 2.78, 16.78], [4.492, 2.47, 13.865], [-0.421, 5.144, 18.611], [7.46, 9.014, 14.912], [7.691, 4.988, 14.549], [1.526, 6.51, 17.742], [10.416, 5.158, 12.218], [4.909, 6.666, 14.03], [2.475, 4.029, 15.28], [5.421, 4.011, 15.806], [1.413, 3.464, 17.152], [1.222, 7.826, 14.408], [-0.599, 1.378, 15.897]]}, "run_times": ["melt and quench of 2 cells with the learned potential PET-MAD, 64 runs (157 atoms): 2,013 to 5,368 s each on 4 vCPUs (AMD EPYC, Intel Xeon).", "r²SCAN relaxation, 124 runs (157 atoms): 107 to 749 s each on 16 vCPUs (AMD EPYC, Intel Xeon).", "HSE06 single point, 4 runs (157 atoms): 592 to 692 s each on 16 vCPUs (AMD EPYC)."]}